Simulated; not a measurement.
{"material": "amorphous Ge₃₄Te₅₀Se₁₆", "family": "selector and phase-change alloys", "design": {"base": "Te", "second": "Se", "second_percent": 16, "third": "Ge", "third_percent": 34, "fourth": null, "fourth_percent": 0}, "nominal_atomic_percent": {"Ge": 34.0, "Se": 16.0, "Te": 50.0}, "method": "One cell of this glass, which learned potentials quenched from the melt and DFT then relaxed. One cell's values scatter about the glass's. The melts were cooled under a load, which was chosen to bring six trial glasses near their measured densities. So fast a quench leaves more disorder than a real glass has, and the composition may really crystallise or unmix. VASP then calculated the cells in r²SCAN+rVV10 at one k-point, without spin. A cell counts as relaxed if no force is over 0.15 eV/Å. A learned potential proposes how the ions follow a strain or a field, and directions in which it slides are pinned. That can leave one cell's modulus a fifth too high. The moduli are Voigt's averages, an upper bound. Neighbours are counted within 0.4 Å of the sum of their covalent radii but not across four-membered rings, and their means are over the atoms. The mean bond length averages each kind of bond's median. The formation energy is from the elements' crystals and molecules, whose runs had their own cutoff and k-meshes, with no correction. The electrons' responses are plain r²SCAN's. The spectrum is of independent electrons on a finer mesh, with the empty bands raised by HSE06's shift. Tauc's line is fitted where α is 100,000 to 400,000 per cm. The index is at 1550 nm, from that spectrum alone. The index leaves out the defects' absorption, below the Tauc gap or under 0.25 eV in r²SCAN. A nearly gapless cell's index can be a fifth from the others'.", "check_against_measurements": {"summary": "Against measurements on chalcogenide films and glasses, this method's mean error, and its root-mean-square error in a change, were: density 3% low and 4% (32 cases, and 1 with no value); Young's modulus 14% low and 20% (32 cases); index 7% high and 11% (18 cases); dielectric constant κ 4% high and 24% (8 cases, and 2 with no value); Tauc gap 22% low and 29% (27 cases). Over amorphous materials of all sorts, they were 1% high and 2% for 50 bond lengths, and 1% high and 13% for 53 coordination numbers. Between like materials the Tauc gap did no better than predicting no change. There were too few cases to judge dielectric constant κ. No formation energy or thermal conductivity was compared.", "properties": {"density": {"bar": "met", "least_change_taken_as_resolved": "10%"}, "Young's modulus": {"bar": "missed, with an error in a change of 20%, against a bar of 13% and 44% for predicting no change", "least_change_taken_as_resolved": "22%"}, "refractive index": {"bar": "missed, with an error in a change of 11%, against a bar of 3.5% and 22% for predicting no change", "least_change_taken_as_resolved": "13%"}, "mean bond length": {"bar": "missed, with an error in a change of 2.7% among films, against a bar of 2% and 22% for predicting no change", "least_change_taken_as_resolved": "4%"}, "mean coordination number": {"bar": "missed, with an error in a change of 13% (15% among films), against a bar of 10% and 69% for predicting no change", "least_change_taken_as_resolved": "17%"}}, "failed": {"Tauc gap, between like materials": "an error in a change of 29%, against a bar of 9% and 24% for predicting no change"}}, "atoms_in_the_cell": {"Ge": 34, "Se": 16, "Te": 50}, "density_g_per_cm3": 5.098, "youngs_modulus_gpa": 20.625, "mean_coordination": 2.7, "mean_bond_length_angstrom": 2.607, "formation_energy_ev_per_atom": 0.005, "static_dielectric_constant": 21.382, "refractive_index": 4.012, "tauc_gap_ev": 0.696, "bulk_modulus_gpa": 15.408, "shear_modulus_gpa": 8.076, "electronic_dielectric_constant": 12.64, "hse06_gap_between_levels_at_gamma_ev": 0.779, "failures": [], "structure_from_the_learned_potential": {"cubic_cell_side_angstrom": 14.794, "positions_angstrom": {"Ge": [[8.91, 11.195, 3.686], [2.513, 7.481, 7.37], [11.235, 4.457, 10.162], [6.294, 12.892, 5.757], [2.979, 6.314, 11.78], [7.974, 4.836, 13.5], [2.749, 14.328, 11.168], [5.669, 4.683, 10.352], [1.857, 7.545, 3.476], [8.593, 6.914, 8.011], [13.016, 13.33, 6.968], [5.914, 12.358, 9.141], [6.914, 1.622, 4.109], [14.728, 0.648, 9.455], [2.068, 13.4, 7.258], [13.827, 13.36, 0.687], [9.039, 2.024, 0.084], [1.634, 8.209, 10.913], [1.101, 2.965, 12.49], [9.84, 4.903, 6.879], [12.397, 9.421, 11.591], [9.952, 9.814, 5.608], [6.375, 13.65, 2.105], [1.202, 12.079, 11.763], [11.426, 7.438, 12.699], [12.462, 11.161, 3.434], [11.478, 1.103, 8.247], [8.179, 2.506, 9.382], [8.721, 4.607, 3.181], [3.745, 14.614, 3.873], [0.266, 2.028, 1.484], [5.113, 9.75, 11.893], [9.673, 8.295, 1.466], [0.265, 4.346, 3.706]], "Se": [[5.891, 2.538, 9.03], [13.397, 2.771, 3.065], [4.579, 12.453, 3.121], [3.03, 1.564, 12.551], [3.233, 4.744, 10.059], [14.578, 6.507, 2.864], [0.627, 7.483, 8.896], [0.931, 14.525, 1.558], [12.31, 13.254, 4.634], [12.014, 4.906, 7.971], [12.643, 5.64, 11.668], [11.08, 13.551, 8.367], [8.846, 4.708, 10.262], [10.55, 11.08, 1.966], [7.715, 13.15, 7.855], [4.607, 8.177, 8.383]], "Te": [[14.338, 10.988, 1.649], [13.769, 1.118, 6.881], [5.352, 7.206, 12.429], [2.525, 0.774, 8.696], [5.365, 13.812, 11.213], [11.804, 14.645, 1.715], [2.306, 3.409, 2.371], [4.742, 7.378, 1.273], [0.093, 11.892, 8.147], [1.64, 5.234, 13.681], [0.294, 4.445, 6.325], [4.032, 6.107, 3.712], [12.397, 9.126, 5.028], [1.605, 9.098, 5.547], [8.573, 9.503, 14.007], [14.697, 3.274, 10.142], [6.62, 2.238, 14.142], [8.872, 7.41, 12.176], [7.806, 6.047, 1.201], [10.465, 3.846, 13.821], [9.972, 14.393, 14.4], [7.075, 10.27, 10.282], [13.5, 13.424, 12.853], [1.369, 13.963, 4.804], [2.974, 5.005, 6.503], [6.788, 4.203, 4.881], [2.474, 9.03, 1.448], [5.095, 1.228, 1.892], [5.983, 5.99, 7.907], [8.379, 7.675, 5.321], [4.849, 10.885, 14.309], [9.903, 10.387, 8.195], [3.055, 10.343, 10.397], [6.9, 9.846, 2.697], [10.84, 5.489, 4.489], [6.087, 9.357, 5.308], [11.411, 11.506, 12.835], [5.112, 0.6, 6.002], [0.001, 9.235, 12.666], [11.989, 7.405, 0.391], [11.625, 1.871, 10.862], [4.08, 11.717, 7.269], [7.175, 12.768, 14.588], [12.367, 9.213, 8.946], [8.435, 13.794, 3.876], [9.035, 0.684, 11.016], [9.538, 2.221, 2.638], [9.347, 2.189, 6.957], [13.883, 2.258, 13.976], [2.571, 12.464, 14.103]]}}, "structure_relaxed_by_dft": {"cubic_cell_side_angstrom": 14.879, "positions_angstrom": {"Ge": [[8.955, 11.279, 3.715], [2.511, 7.51, 7.476], [11.319, 4.368, 10.013], [6.433, 13.176, 5.919], [2.984, 6.38, 11.861], [7.959, 4.679, 13.522], [2.671, 14.477, 11.226], [5.713, 4.703, 10.46], [1.755, 7.671, 3.498], [8.713, 6.981, 7.955], [13.13, 13.27, 7.241], [5.982, 12.693, 9.235], [7.04, 1.775, 4.391], [14.832, 0.478, 9.555], [2.186, 13.719, 7.154], [14.054, 13.549, 0.89], [9.11, 1.784, 14.872], [1.601, 8.24, 10.961], [1.092, 2.962, 12.607], [9.721, 4.796, 6.79], [12.468, 9.508, 11.536], [9.999, 9.837, 5.611], [6.416, 13.755, 2.185], [0.968, 12.095, 11.811], [11.501, 7.455, 12.528], [12.559, 11.286, 3.65], [11.144, 0.588, 8.632], [8.237, 2.455, 9.237], [8.707, 4.648, 3.028], [3.901, 14.766, 4.008], [0.423, 2.073, 1.501], [4.981, 9.853, 11.775], [9.843, 8.255, 1.329], [0.351, 4.354, 3.773]], "Se": [[5.908, 2.578, 9.147], [13.644, 2.68, 3.133], [4.638, 12.573, 3.297], [3.082, 1.677, 12.521], [3.266, 4.823, 10.114], [14.597, 6.512, 3.015], [0.586, 7.371, 8.976], [1.225, 14.7, 1.463], [12.162, 13.227, 5.007], [11.965, 4.698, 7.766], [12.712, 5.714, 11.406], [11.692, 13.131, 9.123], [8.956, 4.62, 10.181], [10.729, 11.239, 2.105], [7.827, 13.488, 7.978], [4.576, 8.242, 8.547]], "Te": [[14.57, 11.227, 2.003], [13.696, 0.941, 7.105], [5.346, 7.339, 12.481], [2.527, 0.895, 8.744], [5.313, 13.989, 11.368], [12.176, 0.149, 1.762], [2.423, 3.576, 2.361], [4.78, 7.491, 1.316], [0.391, 11.991, 7.983], [1.579, 5.273, 13.723], [0.455, 4.342, 6.381], [3.934, 6.227, 3.779], [12.469, 9.123, 5.076], [1.604, 9.168, 5.639], [8.697, 9.495, 13.996], [14.766, 3.146, 10.242], [6.702, 2.2, 14.132], [8.963, 7.538, 12.042], [7.9, 6.162, 1.058], [10.466, 3.77, 13.933], [9.744, 14.076, 0.194], [7.035, 10.51, 10.29], [13.606, 13.457, 13.088], [1.425, 14.489, 4.758], [3.089, 5.054, 6.594], [6.65, 4.421, 4.589], [2.353, 8.924, 1.258], [5.154, 1.262, 2.073], [6.078, 6.119, 8.025], [8.367, 7.728, 5.27], [4.272, 10.595, 14.19], [9.877, 10.147, 8.242], [2.939, 10.346, 10.184], [6.911, 9.932, 2.661], [10.753, 5.578, 4.435], [6.147, 9.516, 5.297], [11.525, 11.485, 13.01], [5.162, 0.76, 6.168], [14.846, 9.385, 12.684], [12.077, 7.315, 0.146], [11.997, 1.977, 10.952], [4.148, 11.956, 7.366], [7.122, 12.917, 14.716], [12.503, 9.297, 8.865], [8.514, 13.883, 3.994], [9.262, 0.689, 10.876], [9.535, 2.244, 2.57], [9.113, 2.135, 6.729], [13.991, 2.224, 14.126], [2.493, 12.651, 14.01]]}}, "run_times": ["melt and quench on a learned NEP in LAMMPS, and an anneal on PET-MAD-S 1.6, 6 runs (100 atoms): 1,113 to 1,324 s each on 4 vCPUs (AMD EPYC).", "r²SCAN+rVV10 relaxation in VASP, 6 runs (100 atoms): 529 to 1,721 s each on 16 vCPUs (AMD EPYC, Intel Xeon).", "r²SCAN response to a field in VASP, 3 runs (100 atoms): 1,596 to 4,402 s each on 16 vCPUs (AMD EPYC, Intel Xeon).", "r²SCAN+rVV10 force constants in VASP, 3 runs (100 atoms): 779 to 1,452 s each on 16 vCPUs (AMD EPYC, Intel Xeon).", "r²SCAN+rVV10 elastic constants in VASP, 6 runs (100 atoms): 804 to 1,622 s each on 16 vCPUs (AMD EPYC, Intel Xeon).", "HSE06 levels in VASP, 4 runs (100 atoms): 195 to 987 s each on 16 vCPUs (AMD EPYC).", "r²SCAN optical spectrum in VASP, 4 runs (100 atoms): 724 to 849 s each on 16 vCPUs (AMD EPYC).", "r²SCAN response to a field in VASP, with no result: 91 s on 16 vCPUs (Intel Xeon)."]}